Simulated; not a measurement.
{"formula": "Tb7MnBr12", "space_group": "R-3", "property": "magnetic ground state among collinear orders", "method": {"name": "r²SCAN+rVV10", "program": "our DFT code", "known_error": "On insulators without a U in our tests, it told rightly whether a magnet has a net moment or is an antiferromagnet in 124 of 135, missed measured ordered moments by 0.4 μB on average, and gave an order to 9 of 22 that really have none. Its competing phases and elements may have used one too. Put on one zero, their energies agreed within 0.13 meV per atom in nine of ten, but about one magnetic run in fifty ended in another state."}, "notes": ["The moments are spins alone, and a site's is that within a sphere whose radius is about 0.4 of its atom's shortest bond.", "A label such as Tb2 counts that element's sites, in the structure's order.", "Tb is calculated as trivalent, with its 4f electrons held in the core, so their moment and levels are left out. Its PAW file is pslibrary's, regenerated with an added f projector that was set by agreement with VASP.", "Without a U, the gap in r²SCAN+rVV10 of a compound with moments on an open d shell can be several times too narrow."], "caution": "Some of these results are doubtful; see the notes after them.", "values": {"magnetic_order_without_4f_moments": "antiferromagnetic", "kind_of_order_is_decided_in_this_method": true, "net_moment_without_4f_moments_μB_per_formula_unit": 0.0, "site_moments_without_4f_moments_μB": {"Tb2": [0.04, -0.04], "Mn": [2.85, -2.85]}, "list_of_orders": [{"order": "the ground state's order (spins opposed in all of the Mn–Mn pairs at 9.03 Å)", "energy_meV_per_magnetic_atom": -7.1}, {"order": "spins opposed in 2/3 of the Mn–Mn pairs at 9.03 Å", "energy_meV_per_magnetic_atom": -4.7}, {"order": "spins opposed in 1/3 of the Mn–Mn pairs at 9.03 Å", "energy_meV_per_magnetic_atom": -2.5}, {"order": "parallel spins", "energy_meV_per_magnetic_atom": 0}]}, "structure": {"cell": {"a": 14.52, "c": 10.101}, "sites": [["Tb", "3a", 0, 0, 0], ["Tb", "18f", 0.0453, 0.1675, 0.3518], ["Mn", "3b", 0, 0, 0.5], ["Br", "18f", 0.0174, 0.5872, 0.1605], ["Br", "18f", 0.0493, 0.179, 0.8427]], "relaxed_in": "r²SCAN+rVV10", "starting_structure": "a calculated one from the Materials Project"}, "ground_state": {"method": "r²SCAN+rVV10", "program": "our DFT code", "energy_above_hull_meV_per_atom": 23}, "notes_on_the_results": {"notes": ["By their coarse meshes of k-points, the list's energies can be several meV off.", "Spins are opposed in all of the Mn–Mn pairs at 9.03 Å and in all at 10.10 Å. The spins form alternating (001) layers, 3.4 Å apart. With its spins parallel, the net moment is 2.00 μB per formula unit, which counts the spin outside the spheres too.", "This is the lowest state found from five collinear starts. The list's distances and energies, per Mn, are from rougher runs with fewer k-points, on the structure relaxed from parallel spins. With the full k-points, and relaxed only where that promised a gain, this state lies 7.0 meV per Mn below parallel spins. Relaxing this order promised next to no gain, so its structure is the one to which the parallel start relaxed. The list leaves out the state without moments, which lies at +557."]}}